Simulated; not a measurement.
{"formula": "Rb2PdI6", "space_group": "Fm-3m", "property": "surface energy and work function", "of": {"face": "(1 0 0)", "termination": "half a plane of Rb, with I at 0.09 Å beneath it as cut"}, "method": {"name": "r²SCAN+rVV10 on a slab", "program": "dft", "known_error": "In our r²SCAN tests, work functions were 0.2 eV too low on average and up to 0.7 (37 faces of 16 crystals), and five elements' mean surface energies within 21% of measurement; compounds' are untested."}, "notes": ["The surface stress is rough: in our test on one face of a metal, it went from 0.8 to 1.9 N/m with the mesh and the thickness.", "The cut leaves half of one plane on each side, and a face that ends in a whole plane can have very different values.", "The cut breaks 19.4 Rb–I (3.94 Å) bonds per nm², for the two new faces together.", "The slab is bare and stoichiometric. A learned potential (PET-OMat) chose its cut and starting positions, from which r²SCAN+rVV10 relaxed it. A reconstruction may have been missed, and no other thickness was tried.", "The values leave out spin–orbit coupling."], "caution": "Some of these results are doubtful; see the notes after them.", "structure": {"cell": {"a": 11.13}, "sites": [["Rb", "8c", 0.25, 0.25, 0.25], ["Pd", "4a", 0, 0, 0], ["I", "24e", 0.2423, 0, 0]], "relaxed_in": "r²SCAN+rVV10", "starting_structure": "a measured one from the Crystallography Open Database", "slab": {"atoms": 27, "thickness_A": 16.7, "surface_cell": {"a": 7.87, "b": 7.87, "gamma": 90.0}}}, "values": {"surface_energy_J_per_m2": 0.26, "work_function_eV": 4.83, "tensile_surface_stress_averaged_over_directions_N_per_m": 0.1, "outer_atoms_move_out_from_slab_middle_A": {"Rb": -0.51}}, "ground_state": {"method": "r²SCAN+rVV10", "program": "dft", "energy_above_hull_meV_per_atom": 0, "magnetic_order": "none"}, "notes_on_the_results": {"notes": ["The atoms of so soft a crystal can stay where the learned potential left them, with forces under the limit, so the outer atoms' moves are unsure.", "The remaining notes are on the crystal's structure and ground state.", "The ground state's bands, in r²SCAN+rVV10, touch or overlap only slightly, and that functional can close a real gap.", "Spin–orbit coupling takes the ground state's density of states at the Fermi level from 0.16 to 0.08 per eV per atom."]}, "run_times": {"this_property": ["The learned potential PET-OMat, first guess at the structure, which DFT may not use (9 atoms): 12 s on 4 vCPUs (AMD EPYC).", "The learned potential PET-OMat, screening and relaxations of candidate slabs, 3 runs (at most 112 atoms): from 28 s (1 face) to 7.6 min (7 faces) on 16 vCPUs, summing to 9.2 min.", "r²SCAN+rVV10 relaxation in a fixed cell, 3 runs (cell with vacuum): from 16 s (18 atoms, 25 k-points, 4 steps) to 52 s (27 atoms, 25 k-points, 5 steps) on 16 vCPUs (AMD EPYC), summing to 2.0 min.", "r²SCAN+rVV10 single point, 3 runs (cell with vacuum): from 16 s (18 atoms, 49 k-points) to 52 s (27 atoms, 49 k-points) on 16 vCPUs (AMD EPYC), summing to 1.9 min.", "r²SCAN+rVV10 single point, 3 runs (9 atoms): from 71 s (539 k-points) to 2.0 min (595 k-points) on 4 vCPUs (AMD EPYC), summing to 4.3 min.", "r²SCAN+rVV10 single point with band energies, 2 runs (cell with vacuum): 23 s (18 atoms, 49 k-points, bands at 7 k-points) and 60 s (27 atoms, 35 k-points, bands at 14 k-points) on 16 vCPUs (AMD EPYC).", "Together these used 4.2 vCPU-hours.", "These runs were for 3 cuts of its faces together."]}}